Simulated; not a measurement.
{"formula": "ZnMn(SeO4)2", "space_group": "I-4m2", "property": "altermagnetism and spin splitting", "method": {"name": "r²SCAN+U (U = 1.7 eV on Mn)", "program": "dft", "known_error": "Its classing of a given order agreed with a second analysis for all 137 antiferromagnets in our tests, so it is as sure as the calculated order and structure."}, "notes": ["These values belong to the calculated collinear order, which may well not be the real one, and another order would have others.", "The remaining notes are on the crystal's structure and ground state.", "In our tests on oxides of divalent Mn or Ni, the gap in r²SCAN with a U was mostly too narrow, by up to 1.8 eV.", "r²SCAN+U can choose the wrong magnetic order, or give one to a crystal that really has none."], "values": {"is_altermagnet": false, "largest_spin_moment_within_a_sphere_μB": 4.33}, "structure": {"cell": {"a": 6.844, "c": 6.066}, "sites": [["Zn", "2a", 0, 0, 0], ["Mn", "2c", 0, 0.5, 0.25], ["Se", "2b", 0, 0, 0.5], ["Se", "2d", 0, 0.5, 0.75], ["O", "8i", 0.1837, 0, 0.6757], ["O", "8i", 0.314, 0, 0.077]], "relaxed_in": "r²SCAN+U (U = 1.7 eV on Mn)", "starting_structure": "a calculated one from the Alexandria database"}, "ground_state": {"method": "r²SCAN+U", "program": "dft", "energy_above_hull_meV_per_atom": 118, "magnetic_order": "antiferromagnetic"}, "notes_on_the_results": {"notes": ["In the calculated order, spins are opposed in half of the Mn–Mn pairs at 5.71 Å and in none at 6.07 Å. The real crystal's pattern can be another.", "It isn't an altermagnet, since a translation takes one spin's atoms to the other's, which makes the two spins' bands the same at every k-point. None of the orders that were searched is one."]}}